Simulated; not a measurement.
{"formula": "La5Ir2Au2", "space_group": "Cmce", "property": "relaxed structure and formation energy", "method": {"name": "r²SCAN", "program": "dft", "known_error": "On alloys and other crystals with few anions or none in our tests, it missed measured formation enthalpies by 0.05 eV per atom and volumes by 1.5% on average. Its competing phases and elements may have used any of our builds. Put on one zero, their energies agreed within 0.13 meV per atom in nine of ten, but about one magnetic run in fifty ended in another state."}, "notes": ["A learned potential took the relaxation's first steps, and DFT finished it. No distortion of lower symmetry was looked for, except any that an order of spins or orbitals brings, so the crystal may be unstable against one.", "The values with spin–orbit coupling rest on a further run, with no atom moved. All the others leave it out.", "The hull is built from a list of measured and predicted phases of these elements, in the same method. Most of those were relaxed by a learned potential and then loosely by DFT, which in a few left the potential's cell as it was.", "In our tests the cohesive energies of 22 transition metals missed by 0.4 eV per atom on average, and a compound carries its elements' errors in proportion.", "The states at the Fermi level are averaged over about 0.1 eV.", "A label such as La1 counts that element's sites, in the structure's order.", "The formation energy is relative to double hcp La, fcc Ir and fcc Au.", "Our list of phases has no other structure of this formula, so none was compared."], "values": {"formation_energy_eV_per_atom": -0.798, "energy_above_hull_meV_per_atom": 39, "cohesive_energy_eV_per_atom": 5.33, "band_gap_eV": 0.0, "states_at_fermi_level_per_eV_per_atom": 0.97, "unenhanced_sommerfeld_coefficient_mJ_per_K2_per_mol_of_atoms": 2.29, "density_g_per_cm3": 9.95, "volume_Å3_per_atom": 27.31, "magnetic_order": "none", "formation_energy_with_spin_orbit_eV_per_atom": -0.797, "band_gap_with_spin_orbit_eV": 0.0, "states_at_fermi_level_with_spin_orbit_per_eV_per_atom": 0.9, "dimensions_of_bonding": 3, "is_polar": false, "nearest_neighbours_Å": {"La–Ir": 2.97, "La–Au": 3.19}, "neighbours": {"La1": "4 Ir (2 at 3.08 and 2 at 3.15 Å), 2 Au at 3.22 Å and 8 La (4 at 3.54 and 4 at 3.57 Å)", "La2": "3 Ir (1 at 2.97, 1 at 3.11 and 1 at 3.13 Å), 3 Au (1 at 3.19, 1 at 3.20 and 1 at 3.23 Å) and 5 La at 3.54 to 4.02 Å", "Ir": "8 La at 2.97 to 3.15 Å and 1 Ir at 3.00 Å", "Au": "7 La at 3.19 to 3.23 Å"}, "lowest_mixture_of_other_formulas": [{"formula": "La4Ir2Au", "space_group": "Pnma", "share_of_atoms": 0.778, "formation_energy_eV_per_atom": -0.819, "structure_is_by_analogy": true}, {"formula": "LaAu", "space_group": "Cmcm", "share_of_atoms": 0.222, "formation_energy_eV_per_atom": -0.9, "structure_is_from": "the Materials Project"}], "energy_above_that_mixture_meV_per_atom": 39}, "structure": {"cell": {"a": 15.47, "b": 7.895, "c": 8.049}, "sites": [["La", "4a", 0, 0, 0], ["La", "16g", 0.1269, 0.1691, 0.3308], ["Ir", "8f", 0, 0.1342, 0.6315], ["Au", "8d", 0.208, 0, 0]], "relaxed_in": "r²SCAN", "before_relaxation": {"source": "a calculated one from the Alexandria database", "space_group": "Cmce", "cell": {"a": 15.575, "b": 7.933, "c": 8.024}, "sites": [["La", "4a", 0, 0, 0], ["La", "16g", 0.1266, 0.1703, 0.3307], ["Ir", "8f", 0, 0.1333, 0.6319], ["Au", "8d", 0.2083, 0, 0]]}}, "notes_on_the_results": {"notes": ["No lower state came from starting with parallel or opposed spins."]}, "run_times": {"relaxation_and_ground_state": ["The learned potential PET-MAD, first guess at the structure, which DFT may not use (18 atoms): 15 s on 4 vCPUs (AMD EPYC).", "r²SCAN single point, 3 runs (18 atoms): from 42 s (90 k-points, light settings) to 49 s (96 k-points, light settings) on 4 vCPUs (Intel Xeon), summing to 2.3 min.", "r²SCAN single point, 16 runs: from 15 s (18 atoms, 90 k-points, spin-polarised, light settings) to 2.1 min (36 atoms, 48 k-points, spin-polarised, light settings) on 16 vCPUs, summing to 12 min.", "r²SCAN relaxation (18 atoms, 90 k-points, 6 steps): 27 s on 16 vCPUs (Intel Xeon).", "r²SCAN single point with band energies (18 atoms, 90 k-points, bands at 98 k-points): 79 s on 16 vCPUs (Intel Xeon).", "r²SCAN single point with density of states (18 atoms, 36 k-points, 288-point k-mesh for the density of states): 28 s on 16 vCPUs (Intel Xeon).", "r²SCAN+SOC single point with density of states (18 atoms, 36 k-points, 288-point k-mesh for the density of states): 2.0 min on 16 vCPUs (Intel Xeon).", "Together these used 4.5 vCPU-hours."]}}